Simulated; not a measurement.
{"formula": "AgCd2GaS4", "space_group": "Pmn2_1", "property": "band gap under pressure", "method": {"name": "r²SCAN, from cells of slightly less and more volume with the shape and atoms relaxed, at 0 K", "program": "dft", "known_error": "In our tests of r²SCAN on nine mostly stiff crystals without moments, the gap's dE/d ln V was on average 1.0 eV from the measured one and its dE/dP 7 meV per GPa, though a soft crystal's error per GPa can be many times that."}, "notes": ["The remaining notes are on the crystal's structure and ground state.", "r²SCAN puts Cu's and Ag's filled d levels too high, so such a compound's gap is typically 0.6 to 1.1 eV too narrow, and can close."], "values": {"gap_slope_with_pressure_meV_per_GPa": 40.8, "gap_slope_with_log_volume_eV": -2.56, "least_direct_gap_slope_with_log_volume_eV": -2.56, "hydrostatic_bulk_modulus_GPa": 62.8}, "structure": {"cell": {"a": 8.179, "b": 6.925, "c": 6.632}, "sites": [["Ag", "2a", 0, 0.1595, 0], ["Cd", "4b", 0.2471, 0.324, 0.496], ["Ga", "2a", 0, 0.8227, 0.4998], ["S", "2a", 0, 0.1338, 0.6144], ["S", "2a", 0, 0.8198, 0.1556], ["S", "4b", 0.2325, 0.675, 0.6125]], "relaxed_in": "r²SCAN", "starting_structure": "a measured one from the Crystallography Open Database"}, "ground_state": {"method": "r²SCAN", "program": "dft", "energy_above_hull_meV_per_atom": 0, "band_gap_eV": 1.59, "magnetic_order": "none"}, "notes_on_the_results": {"notes": ["With 2% less and more volume (steps of 0.02 in ln V), and the shape and atoms relaxed, the pressure changes by +1.31 and −1.20 GPa, which is a bulk modulus of 62.8 GPa. Each 1% of volume changes a by 0.34%, b by 0.35% and c by 0.31%.", "The r²SCAN gap changes by +52 meV when squeezed and by −51 meV when stretched, so dE/d ln V is −2.56 eV and dE/dP is 40.8 meV per GPa.", "The gap stays direct, so the least direct gap has nearly the same slope."]}, "run_times": {"this_property": ["r²SCAN relaxation in a fixed cell, 6 runs (16 atoms, 96 k-points): from 19 s (2 steps) to 73 s (4 steps) on 16 vCPUs, summing to 4.0 min.", "r²SCAN single point with band energies, 3 runs (16 atoms, 36 k-points, bands at 46 k-points): 10 to 26 s each on 16 vCPUs (AMD EPYC), summing to 49 s.", "Together these used 77 vCPU-minutes."]}}